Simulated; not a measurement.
{"formula": "Hf2ZrN4", "space_group": "Cmcm", "property": "surface energy and band edges", "of": {"face": "(1 3 0)", "termination": "N, with Zr at 0.17 Å beneath it as cut"}, "method": {"name": "r²SCAN on a slab, with HSE06 for the band edges that are marked so", "program": "dft", "known_error": "In our tests on ten faces, ionisation energies were on average 0.4 eV off in HSE06 and 0.8 in r²SCAN, and up to 1.1 and 1.7 too low (MgO), and seven faces' affinities 0.3 and 0.4 eV off on average, and up to 0.9 and 1.2; the surface energy is untested."}, "notes": ["The band edges are the crystal's own, and leave out the face's states in the gap.", "The cut breaks 11.0 Hf–N (2.17 to 2.20 Å) and 8.3 Zr–N (2.14 to 2.38 Å) bonds per nm², for the two new faces together.", "The slab is bare and stoichiometric. A learned potential (PET-OMat) chose its cut and starting positions, from which r²SCAN relaxed it, with its middle held. A reconstruction may have been missed.", "The values leave out spin–orbit coupling."], "caution": "The crystal's structure or ground state is in some doubt; see the notes after the results.", "values": {"surface_energy_J_per_m2": 1.77, "ionisation_energy_eV": 4.09, "electron_affinity_eV": 3.84, "ionisation_energy_hse06_eV": 4.45, "electron_affinity_hse06_eV": 3.71, "gap_at_face_eV": 0.05, "filled_surface_states_above_valence_top_eV": 0.2, "tensile_surface_stress_averaged_over_directions_N_per_m": 2.2, "outer_atoms_move_out_from_slab_middle_A": {"N": 0.04}}, "structure": {"cell": {"a": 3.105, "b": 10.362, "c": 10.425}, "sites": [["Hf", "8f", 0, 0.3684, 0.0726], ["Zr", "4c", 0, 0.1151, 0.25], ["N", "4a", 0, 0, 0], ["N", "4c", 0, 0.4726, 0.25], ["N", "8f", 0, 0.27, 0.6205]], "relaxed_in": "r²SCAN", "starting_structure": "a calculated one from the Open Quantum Materials Database", "slab": {"atoms": 112, "thickness_A": 18.5, "surface_cell": {"a": 6.97, "b": 10.42, "gamma": 90.0}}}, "ground_state": {"method": "r²SCAN", "program": "dft", "energy_above_hull_meV_per_atom": 0, "magnetic_order": "none"}, "notes_on_the_results": {"notes": ["The remaining notes are on the crystal's structure and ground state.", "In r²SCAN, a gap as narrow as this crystal's is often half the real one, or less."]}, "run_times": {"this_property": ["The learned potential PET-OMat, first guess at the structure, which DFT may not use (14 atoms): 8 s on 4 vCPUs (AMD EPYC).", "The learned potential PET-OMat, screening and relaxations of candidate slabs, 3 runs (at most 128 atoms): from 2.3 min (1 face) to 5.2 min (14 faces) on 16 vCPUs (AMD EPYC), summing to 9.8 min.", "r²SCAN relaxation in a fixed cell (28 atoms, 24 k-points, cell with vacuum, 7 steps): 27 s on 16 vCPUs (Intel Xeon).", "r²SCAN relaxation in a fixed cell (70 atoms, 12 k-points, cell with vacuum, 7 steps): 5 s on one H100 GPU.", "r²SCAN single point, 3 runs: from 15 s (14 atoms, 225 k-points) to 70 s (28 atoms, 30 k-points, cell with vacuum) on 4 vCPUs (Intel Xeon), summing to 2.2 min.", "r²SCAN single point (70 atoms, 15 k-points, cell with vacuum): 4 s on one H100 GPU.", "r²SCAN relaxation in a fixed cell, 4 runs (cell with vacuum): from 38 s (42 atoms, 16 k-points, 6 steps) to 80 s (112 atoms, 12 k-points, 5 steps) on 16 vCPUs (AMD EPYC), summing to 4.3 min.", "r²SCAN single point, 6 runs (cell with vacuum): from 20 s (42 atoms, 12 k-points) to 57 s (112 atoms, 15 k-points) on 16 vCPUs (AMD EPYC), summing to 3.8 min.", "r²SCAN single point, 2 runs: 23 s (14 atoms, 200 k-points) and 32 s (28 atoms, 12 k-points, cell with vacuum) on 4 vCPUs (AMD EPYC).", "r²SCAN single point with band energies, 3 runs (cell with vacuum): from 92 s (56 atoms, 30 k-points, bands at 23 k-points) to 2.5 min (70 atoms, 20 k-points, bands at 23 k-points) on 16 vCPUs (AMD EPYC), summing to 6.0 min.", "r²SCAN single point with band energies, 2 runs (14 atoms, bands at 1 k-point): 12 s (96 k-points) and 17 s (180 k-points) on 4 vCPUs (AMD EPYC).", "HSE06 single point with band energies, 2 runs (14 atoms, 96 k-points): 30 s (bands at 1 k-point) and 39 s (bands at 6 k-points) on 16 vCPUs (AMD EPYC).", "HSE06 single point, 3 runs (cell with vacuum): from 67 s (28 atoms, 12 k-points) to 4.8 min (70 atoms, 6 k-points) on 16 vCPUs (AMD EPYC), summing to 9.0 min.", "Together these used 9.5 vCPU-hours and 9 s of an H100.", "These runs were for 3 cuts of its faces together."]}}